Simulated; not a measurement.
{"formula": "Ti3GaC", "space_group": "P4/mbm", "property": "plasma frequency and Fermi velocity", "method": {"name": "r²SCAN", "program": "The DFT code and BoltzTraP2 26.3.1", "known_error": "In our tests on 28 metals, its plasma frequencies missed the measured ones by 13% in the median and were mostly too high, most of all in the magnets Fe and FeSn, at 1.7 and 2.6 times the measured."}, "notes": ["BoltzTraP2 interpolated the bands from 150 irreducible k-points. The sums over the Fermi surface are at 300 K, without spin–orbit coupling. The plasma frequency is Drude's, unscreened. All electrons are taken to have one mean free path λ, which isn't calculated. Correlations that make electrons heavier are left out."], "caution": "The crystal's structure or ground state is in some doubt; see the notes after the results.", "values": {"plasma_frequency_eV": 2.75, "rms_fermi_velocity_1e5_m_per_s": 2.8, "resistivity_times_mean_free_path_1e-16_ohm_m2": 18.7, "lowest_plasma_frequency_eV": 2.69, "highest_plasma_frequency_eV": 2.87, "resistivity_times_mean_free_path_along_best_axis_1e-16_ohm_m2": 16.6, "resistivity_times_mean_free_path_along_worst_axis_1e-16_ohm_m2": 19.9}, "structure": {"cell": {"a": 5.828, "c": 4.189}, "sites": [["Ti", "2a", 0, 0, 0], ["Ti", "4h", 0.219, 0.719, 0.5], ["Ga", "2d", 0, 0.5, 0], ["C", "2b", 0, 0, 0.5]], "relaxed_in": "r²SCAN", "starting_structure": "a calculated one from the Alexandria database"}, "ground_state": {"method": "r²SCAN", "program": "dft", "energy_above_hull_meV_per_atom": 47, "magnetic_order": "none"}, "notes_on_the_results": {"notes": ["The plasma frequency is 2.69 eV in the ab plane and 2.87 along c, with a root mean square of 2.75. On their own k-mesh, these sums have 0.53 states per eV and atom at the Fermi level.", "The resistivity times λ is 19.9 × 10⁻¹⁶ Ω m² in the ab plane and 16.6 along c, with a harmonic mean of 18.7.", "The remaining notes are on the crystal's structure and ground state.", "The crystal lies 47 meV per atom above another structure of this formula, one from OQMD in space group Cmcm."]}, "run_times": {"this_property": ["r²SCAN single point with band energies (10 atoms, 300 k-points, bands at 64 k-points): 16 s on 4 vCPUs (AMD EPYC).", "r²SCAN single point with band energies, 2 runs (10 atoms, 300 k-points): 7 s (bands at 150 k-points) and 11 s (bands at 320 k-points) on 16 vCPUs (AMD EPYC).", "BoltzTraP2, band interpolation and Boltzmann transport, 2 runs (10 atoms, 7 bands): 3 s (64 irreducible k-points) and 3 s (150 irreducible k-points) on 4 vCPUs (AMD EPYC).", "Together these used 6.3 vCPU-minutes."]}}